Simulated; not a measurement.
{"formula": "C2O3F6", "space_group": "P-1", "property": "effective masses", "method": {"name": "r²SCAN+rVV10 without spin–orbit coupling or phonons, as the bare bands' conductivity masses, averaged over each edge's carriers at 300 K", "program": "The DFT code and BoltzTraP2 26.3.1"}, "notes": ["A carrier's mass is the harmonic mean over directions.", "The distance to the next band is the least at one k-point, among the states within 0.1 eV of the edge.", "A density-of-states mass gives the effective density of states at 300 K, and can lie under the conductivity mass where a band isn't parabolic.", "Values are capped at 50 mₑ. A heavier mass is only rough, and the interpolation's noise can make it far too light.", "Coordinates of k are in the reciprocal axes of the conventional cell.", "The remaining notes are on the crystal's structure and ground state.", "In a crystal of molecules, the gap in r²SCAN+rVV10 was typically 35 to 45% narrower than by G₀W₀ in our tests."], "values": {"electron_mass_mₑ": 8.0, "electron_masses_by_direction_mₑ": {"at 7° from a": 3.4, "at 11° from c": 17, "at 2° from the normal to the ac plane": "over 50"}, "electron_density_of_states_mass_mₑ": 7.8, "effective_density_of_conduction_states_at_300_K_per_cm3": 5.5e+20, "conduction_bottom_at": "zone-boundary point k = (0.5, 0.5, 0.5)", "distance_to_the_next_conduction_band_eV": 0.07, "hole_mass_mₑ": 32, "hole_masses_by_direction_mₑ": {"at 2° from [10−1]": 11, "at 26° from [101]": "over 50", "at 2° from the normal to the ac plane": "over 50"}, "hole_density_of_states_mass_mₑ": 22, "effective_density_of_valence_states_at_300_K_per_cm3": 2.6e+21, "valence_top_at": "zone-boundary point k = (0.5, 0.5, 0)", "distance_to_the_next_valence_band_eV": 0.08}, "structure": {"cell": {"a": 4.661, "b": 7.259, "c": 7.699, "alpha": 79.25, "beta": 85.58, "gamma": 83.98}, "sites": [["C", "2i", 0.0584, 0.2631, 0.3589], ["C", "2i", 0.3585, 0.2305, 0.8415], ["O", "2i", 0.0517, 0.4172, 0.2211], ["O", "2i", 0.2413, 0.5434, 0.8273], ["O", "2i", 0.375, 0.4041, 0.7306], ["F", "2i", 0.0405, 0.885, 0.6871], ["F", "2i", 0.0872, 0.1928, 0.8867], ["F", "2i", 0.095, 0.6986, 0.4973], ["F", "2i", 0.3343, 0.2251, 0.3927], ["F", "2i", 0.4887, 0.1072, 0.7482], ["F", "2i", 0.494, 0.2205, 0.9892]], "relaxed_in": "r²SCAN+rVV10", "starting_structure": "a measured one from the Crystallography Open Database"}, "ground_state": {"method": "r²SCAN+rVV10", "program": "dft", "energy_above_hull_meV_per_atom": 185, "magnetic_order": "none"}, "notes_on_the_results": {"notes": ["Electrons, whose edge lies at the zone-boundary point k = (0.5, 0.5, 0.5): 3.35 mₑ at 7° from a, 17.0 at 11° from c and 53 at 2° from the normal to the ac plane, with a harmonic mean of 7.96. Their density-of-states mass, with all bands and valleys, is 7.85 mₑ. At the edge's own wavevector, the next band lies 0.19 eV higher. Among the states within 0.1 eV of the edge, that vertical distance falls to about 0.07 eV.", "Holes, whose edge lies at the zone-boundary point k = (0.5, 0.5, 0): 11.4 mₑ at 2° from [10−1], 180 at 26° from [101] and 640 at 2° from the normal to the ac plane, with a harmonic mean of 31.6. Their density-of-states mass, with all bands and valleys, is 22.0 mₑ. At the edge's own wavevector, the next band lies 0.24 eV lower. Among the states within 0.1 eV of the edge, that vertical distance falls to about 0.08 eV.", "The remaining notes are on the crystal's structure and ground state.", "Its volume ends 9% smaller than in the measured structure from which it began. The calculation leaves out thermal and zero-point expansion."], "on_the_method": {"known_error": "We have no test on crystals of molecules or on bands as narrow as its electrons' and holes', whose masses depend strongly on the functional, and whose real carriers often hop as small polarons."}}, "run_times": {"this_property": ["r²SCAN+rVV10 single point with band energies, 4 runs (22 atoms, 45 k-points): from 6 s (bands at 113 k-points) to 9 s (bands at 320 k-points) on 16 vCPUs (AMD EPYC), summing to 31 s.", "BoltzTraP2, band interpolation and Boltzmann transport (22 atoms, 4 bands, 329 irreducible k-points): 3 s on 4 vCPUs (AMD EPYC).", "Together these used 8.5 vCPU-minutes."]}}